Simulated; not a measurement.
{"formula": "Li4FeNbPo2O12", "space_group": "P1", "property": "Mössbauer parameters", "of": {"nucleus": "57Fe"}, "method": {"name": "r²SCAN", "program": "dft"}, "notes": ["The parameters are for atoms at rest. Velocities are for the γ ray of 14.41 keV. The splitting has the sign of eQVzz, for the excited level's tabulated quadrupole moment Q of +160 mb (Stone, IAEA, INDC(NDS)-0833, 2021).", "The isomer shift is against α-iron, at room temperature, from the density at the nucleus by a straight line that is fitted to the measured shifts of 37 sites. It puts iron(III) oxides about 0.1 mm/s too high, and high-spin iron(II) salts as much too low. A negative field opposes the moment. The field isn't given as a value for a crystal with a gap, or with O, S, F, Cl or Br, since in high-spin iron(III) salts the functional gives only about 55% of the measured one, and in high-spin iron(II) salts the orbital and dipolar parts, which are left out, can cancel most of it.", "Spin–orbit coupling is left out, which can move the gradients at and beside Po. In our tests it moved some heavy elements' by next to nothing, and Bi's in Bi₂Se₃ by over half.", "The gradients are those of the magnetic state, whose order, uneven filling of the orbitals or slight distortion can give a site a gradient or an asymmetry that the structure's symmetry forbids.", "The remaining notes are on the crystal's structure and ground state.", "Nearly all the compounds of Po from which the hull is built are copies of like elements' compounds, so a missing competing phase is likelier than usual.", "r²SCAN can choose the wrong magnetic order, or give one to a crystal that really has none."], "caution": "The crystal's structure or ground state is in some doubt; see the notes after the results.", "values": {"sites": {"Fe": {"isomer_shift_mm_per_s": 0.38, "quadrupole_splitting_mm_per_s": 0.4, "Vzz_1e21_V_per_m2": 2.36, "asymmetry": 0.38, "Vzz_axis": "towards a neighbouring O", "contact_hyperfine_field_T": null, "spin_moment_in_atomic_sphere_μB": 3.65}}}, "structure": {"cell": {"a": 5.163, "b": 5.549, "c": 7.593, "alpha": 95.51, "beta": 89.83, "gamma": 90.04}, "sites": [["Li", "1a", 0, 0, 0], ["Li", "1a", 0.0031, 0.986, 0.5289], ["Li", "1a", 0.4952, 0.4461, 0.0078], ["Li", "1a", 0.4999, 0.3237, 0.5914], ["Fe", "1a", 0.9984, 0.4041, 0.8067], ["Nb", "1a", 0.4991, 0.8951, 0.2944], ["Po", "1a", 0.5038, 0.8839, 0.7969], ["Po", "1a", 0.9972, 0.4076, 0.308], ["O", "1a", 0.1292, 0.3718, 0.0566], ["O", "1a", 0.1815, 0.724, 0.3828], ["O", "1a", 0.1835, 0.0797, 0.7483], ["O", "1a", 0.3078, 0.1958, 0.3812], ["O", "1a", 0.3238, 0.555, 0.7539], ["O", "1a", 0.3589, 0.8825, 0.0598], ["O", "1a", 0.6379, 0.8991, 0.5436], ["O", "1a", 0.6626, 0.5744, 0.2354], ["O", "1a", 0.7002, 0.2008, 0.8683], ["O", "1a", 0.8179, 0.6993, 0.8789], ["O", "1a", 0.8094, 0.0715, 0.2397], ["O", "1a", 0.8687, 0.374, 0.5581]], "relaxed_in": "r²SCAN", "starting_structure": "a guess, made by putting other elements into another crystal's structure, with its cell estimated from like compounds, by learned potentials and a fit to DFT's volumes"}, "ground_state": {"method": "r²SCAN", "program": "dft", "energy_above_hull_meV_per_atom": 96, "magnetic_order": "antiferromagnetic"}, "notes_on_the_results": {"notes": ["At Fe the calculation gives a contact hyperfine field of −24.3 T.", "By Löwdin's projections, Fe's d orbitals hold 5.83 electrons, and dxy + dx²−y² − (dxz + dyz)/2 − dz² is +0.02, with z along the axis of Vzz. These counts move charge from anions to cations, so they compare only between sites with like neighbours, and to about 0.03 electron. A positive imbalance makes Vzz more positive, but uneven p orbitals, which aren't counted, often outweigh it.", "The remaining notes are on the crystal's structure and ground state.", "The ground state's band edges weren't searched for again with spin–orbit coupling, so its gap with that may be too wide.", "Without a U, the gap in r²SCAN of a compound with moments on an open d shell can be several times too narrow."]}, "run_times": {"this_property": ["r²SCAN single point with electric field gradients (40 atoms, 100 k-points, spin-polarised): 3.8 min on 16 vCPUs (Intel Xeon).", "r²SCAN single point (40 atoms, 100 k-points, spin-polarised): 4.1 min on 16 vCPUs (Intel Xeon).", "Together these used 2.1 vCPU-hours."]}}